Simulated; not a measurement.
{"formula": "K2Pu2ZrSe6", "space_group": "C2/m", "property": "effective masses", "method": {"name": "r²SCAN+rVV10 without spin–orbit coupling or phonons, as the bare bands' conductivity masses, averaged over each edge's carriers at 300 K", "program": "The DFT code and BoltzTraP2 26.3.1", "known_error": "We have no test on magnets or on bands as narrow as its electrons', whose masses depend strongly on the functional, and whose real carriers often hop as small polarons."}, "notes": ["A carrier's mass is the harmonic mean over directions.", "The distance to the next band is the least at one k-point, among the states within 0.1 eV of the edge.", "A density-of-states mass is that of one band with both spins which would hold as many carriers.", "The moments are held in their order, which a real crystal may have lost at 300 K. Another order, even of nearly the same energy, can halve or double a heavy mass.", "Values are capped at 50 mₑ. A heavier mass is only rough, and the interpolation's noise can make it far too light.", "In reality an actinide's 5f bands are much changed by spin–orbit coupling and by correlation, which are left out, so the figures for any edge that is made of them are only a rough guide.", "Coordinates of k are in the reciprocal axes of the conventional cell.", "The remaining notes are on the crystal's structure and ground state.", "A partly filled 5f shell has several states in r²SCAN, and a calculation can end in one that is up to 0.1 eV per atom above the lowest, with another gap and another ranking of the magnetic orders.", "r²SCAN puts the filled 5f levels of plutonium too high and the empty ones too low, so the real gap may be much wider than r²SCAN's.", "r²SCAN+rVV10 can choose the wrong magnetic order, or give one to a crystal that really has none."], "caution": "Some of these results are doubtful; see the notes after them.", "structure": {"cell": {"a": 7.231, "b": 12.281, "c": 8.008, "beta": 107.86}, "sites": [["K", "4g", 0, 0.1714, 0], ["Pu", "4h", 0, 0.3333, 0.5], ["Zr", "2c", 0, 0, 0.5], ["Se", "4i", 0.2415, 0, 0.298], ["Se", "8j", 0.2274, 0.1563, 0.7039]], "relaxed_in": "r²SCAN+rVV10", "starting_structure": "a calculated one from the Alexandria database"}, "values": {"electron_mass_mₑ": 5.1, "electron_masses_by_direction_mₑ": {"along b": 2.5, "along a": 5.6, "normal to the ab plane": "over 50"}, "electron_density_of_states_mass_mₑ": 3.1, "effective_density_of_conduction_states_at_300_K_per_cm3": 1.4e+20, "conduction_bottom_at": "zone-boundary point k = (0, 1, 0)", "distance_to_the_next_conduction_band_of_its_spin_eV": 0.03, "distance_to_the_conduction_bottom_of_the_other_spin_eV": 0.47, "hole_mass_mₑ": 0.62, "hole_masses_by_direction_mₑ": {"along a": 0.28, "along b": 0.85, "normal to the ab plane": 16}, "hole_density_of_states_mass_mₑ": 0.73, "effective_density_of_valence_states_at_300_K_per_cm3": 1.6e+19, "valence_top_at": "Γ", "distance_to_the_next_valence_band_of_its_spin_eV": 0.17, "distance_to_the_valence_top_of_the_other_spin_eV": 1.28}, "ground_state": {"method": "r²SCAN+rVV10", "program": "dft", "energy_above_hull_meV_per_atom": 16, "magnetic_order": "ferromagnetic", "kind_of_order_is_decided_in_this_method": false}, "notes_on_the_results": {"notes": ["Electrons, whose edge lies at the zone-boundary point k = (0, 1, 0): 2.51 mₑ along b, 5.63 along a and 85 normal to the ab plane, with a harmonic mean of 5.11. Their density-of-states mass, that of one band with both spins which would hold as many carriers as all their valleys do, is 3.09 mₑ. At the edge's own wavevector, the next band of its spin lies 0.26 eV higher. Among the states within 0.1 eV of the edge, that vertical distance falls to about 0.03 eV. The other spin's edge lies about 0.47 eV higher.", "The gap of these bands, 0.47 eV, is well under HSE06's, 1.40, so a light band's mass is probably too light.", "The remaining notes are on the crystal's structure and ground state.", "The ground state's moments on plutonium are the spins alone, without the orbital moments that spin–orbit coupling brings. The real moments on plutonium, and their order, may be quite different, or they may vanish.", "The magnetic order is undecided, since the lowest states are too close to rank with confidence."]}, "run_times": {"this_property": ["r²SCAN+rVV10 single point with band energies, 6 runs (11 atoms, 192 k-points, spin-polarised): from 1.8 min (bands at 55 k-points) to 4.2 min (bands at 320 k-points) on 16 vCPUs, summing to 17 min.", "BoltzTraP2, band interpolation and Boltzmann transport (11 atoms, 10 bands, 694 irreducible k-points): 36 s on 4 vCPUs (AMD EPYC).", "Together these used 4.7 vCPU-hours."]}}